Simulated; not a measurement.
{"formula": "CrIrTe", "space_group": "Cmcm", "property": "magnetic ground state among collinear orders", "method": {"name": "r²SCAN+rVV10", "program": "dft", "known_error": "On metals of V to Ni other than oxides and halides in our tests, it told rightly whether a magnet has a net moment or is an antiferromagnet in 82 of 96, made strong magnets' net moments 14% too large on average, and gave moments to 13 of 22 that have no magnetic order. Its competing phases and elements may have used one too. Put on one zero, their energies agreed within 0.13 meV per atom in nine of ten, but about one magnetic run in fifty ended in another state."}, "notes": ["The moments are spins alone, and a site's is that within a sphere whose radius is about 0.4 of its atom's shortest bond.", "The values with spin–orbit coupling rest on a further run, with no atom moved and the spins started along c. All the others leave it out.", "r²SCAN+rVV10 can give a metal moments that are too large, or that the real one lacks, and can choose the wrong order."], "caution": "Some of these results are doubtful; see the notes after them.", "values": {"magnetic_order": "antiferromagnetic", "kind_of_order_is_decided_in_this_method": true, "net_moment_μB_per_formula_unit": 0.0, "site_moments_μB": {"Cr": [2.5, -2.5], "Ir": [0.07, -0.07], "Te": [0.05, -0.05]}, "with_spin_orbit": {"sizes_of_spin_moments_μB": {"Cr": 2.49}}, "without_it_on_the_same_k_points": {"sizes_of_spin_moments_μB": {"Cr": 2.49}}, "list_of_orders": [{"order": "the ground state's order (spins opposed in all of the Cr–Cr pairs at 2.53 Å, none at 3.78 Å and all at 7.31 Å)", "energy_meV_per_magnetic_atom": -386}, {"order": "spins opposed in all of the Cr–Cr pairs at 2.53 Å, none at 3.78 Å and none at 7.31 Å", "energy_meV_per_magnetic_atom": -385}, {"order": "spins opposed in all of the Cr–Cr pairs at 2.53 Å, all at 3.78 Å and half at 7.31 Å", "energy_meV_per_magnetic_atom": -319}, {"order": "spins opposed in half of the Cr–Cr pairs at 2.53 Å, all at 3.78 Å and half at 7.31 Å", "energy_meV_per_magnetic_atom": -203}, {"order": "parallel spins", "energy_meV_per_magnetic_atom": 0}]}, "structure": {"cell": {"a": 3.78, "b": 16.824, "c": 3.884}, "sites": [["Cr", "4c", 0, 0.0481, 0.25], ["Ir", "4c", 0, 0.4446, 0.25], ["Te", "4c", 0, 0.6632, 0.25]], "relaxed_in": "r²SCAN+rVV10", "starting_structure": "a calculated one from the Open Quantum Materials Database"}, "ground_state": {"method": "r²SCAN+rVV10", "program": "dft", "energy_above_hull_meV_per_atom": 84}, "notes_on_the_results": {"notes": ["By their coarse meshes of k-points, the list's energies can be several meV off.", "Spins are opposed in all of the Cr–Cr pairs at 2.53 Å. The spins form alternating (001) layers, 1.9 Å apart.", "This is the lowest state found from 21 collinear starts. The list's distances and energies, per Cr, are from rougher runs with fewer k-points, on one structure close to the final one. With the two compared states relaxed and with the full k-points, this state lies 293 meV per Cr below parallel spins. The list leaves out further states, from −4.5 up."]}}